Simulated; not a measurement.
{"title": "HF splitting its H–F bond over AlF₃ and O, with a second HF as the proton's relay, on fluorinated α-Al₂O₃(0001), with 15.3 bridging F per nm²", "sort": "a cation's further halogenation", "process": "chemical etching, by neutral molecules or atoms in a vacuum, with no ions, light or solvent", "equation": "*AlF₃ + *O + HF(g) + HF(g) → *AlF₃–F + *O–H + HF(g)", "notation": "A star marks an atom that is bound to the rest of the solid, a dot a dangling bond, and (g) one molecule or atom in the gas. A cation is written with every halogen that touches it, shared ones included, and without its other anions, so that isn't its valence.", "surface": "fluorinated α-Al₂O₃(0001), with 15.3 bridging F per nm².", "molecules": ["HF, hydrogen fluoride"], "series": [{"series": "A molecule parts over two of the surface's atoms (the etchant: HF; the surface: fluorinated α-Al₂O₃(0001), with 15.3 bridging F per nm²; the site: 1; the cation's halogens: F₃; the atoms to which its halves are drawn: Al and O)", "what_changes": "the proton's relay", "here": "HF"}, {"series": "A molecule parts over two of the surface's atoms (the etchant: HF; the proton's relay: HF; the cation's halogens: F₃; the atoms to which its halves are drawn: a cation and O)", "what_changes": "the surface and its site", "here": "fluorinated α-Al₂O₃(0001), with 15.3 bridging F per nm²; site 1, Al and O"}], "method": {"slab": "The slab was cut from the bulk crystal, with 4 Al–O₃–Al layers, of which the lowest is held. Each outer Al and its three O were replaced by three F. Its back has the same ending, which is held too. For this record DFT relaxed all but the 28 held atoms of the slab's 126 (Al₄₂O₄₂F₄₂), in a periodic cell of 12.58 by 12.58 Å at 120° (1.37 nm²) that is 22.5 Å high.", "dft": "Plane-wave PAW DFT, with a cutoff of 570 eV (around which the plane waves fade out), the Γ point alone, Gaussian smearing of 0.01 eV and a dipole correction. Each gas is one molecule in a box, at the same cutoff. Structures were converged on r²SCAN+rVV10's own forces, to 0.03 eV/Å unless a doubt says otherwise, by our optimiser, in which a learned potential only chooses the next point. Each energy is then a single point with a search for lower electronic states, magnetic ones included. The values in HSE06-D3(BJ), rev-vdW-DF2, RPBE and ωB97M-V are such single points on r²SCAN+rVV10's structures, and not those methods' own minima or saddles. RPBE has no dispersion term, so can put a state that dispersion binds, as it does a large adsorbed molecule, far too high.", "search": "Paths were searched with the potential PET-MAD (PET-MAD-S 1.6, learned from r²SCAN without spin), with D3(BJ) added. From 3 choices of reacting atoms it relaxed 153 poses with the bonds half made, tried to climb from 3 of them to saddles, and drove the bonds from 16 other starts, and found 10 paths, repeats included. 2 of the lowest paths were then tried in DFT. Each saddle has a negative curvature in DFT, and was followed down on both sides. A lower path, or another reaction altogether, may exist. Any barrier between the gas and the path's start wasn't searched for in DFT. Beside those counts, a second search from 23 new starts, with another learned potential, offered DFT one further path. The lowest product was also sought by a second search, from new starts. ", "zero_point_terms": "They are harmonic, from the vibrations of 15 atoms at and around the reacting bonds, with all the others held.", "warnings": "The optimiser's points go through the program's interface for dynamics, which can warn of a trajectory's energy whenever the search jumps to an unrelated structure. A real change of electronic state at a given structure shows against its single point, and is then listed as a doubt."}, "known_errors": ["This sort of step hasn't been checked against measurements. Where 17 saddles from the same search were set against experiments, mostly for small molecules on silicon and metals, r²SCAN+rVV10's energy from the gas was off by 0.38 eV on average (70% of their mean size), and too low in 16.", "In a random 44 steps with a whole barrier, a harder search from another seed moved that by a mean 0.04 eV (3%), and lowered no highest saddle by over 0.05 eV, but in two it found only a barrier 0.3 or 0.5 eV (5 or 48%) higher. Of eight with a partial or stray path, it lowered one by 1.05 eV (75% of those barriers' mean). Of 11 with no barrier, it gave a saddle in one. ", "Energies are electronic ones, extrapolated to no smearing, with no zero-point, thermal or entropy terms and no spin–orbit coupling. They hold for this slab and coverage, and the slab's size wasn't varied for this case."], "doubts": ["Some of these results are doubtful; see the notes after them."], "reacting_bonds": {"mechanism_searched": "The molecule's F goes to Al. Its H goes to O. The proton goes by way of a second HF, which takes it and gives up one of its own.", "site_and_mechanism": "over two bonded atoms", "bonds_to_form": ["Al99–F127", "F129–H128", "O89–H130"], "bonds_to_break": ["F127–H128", "F129–H130"], "bonds_free_to_break_or_stay": ["Al99–O89"]}, "outcome": "One saddle was found on the path. On the way other bonds change, and later change back (in the saddle, F126–H130 formed). A proton is held on the way by the surface's own F, so the surface helps this path as a base or a relay would. ", "values": [{"quantity": "barrier", "definition": "The energy of the saddle less that of the path's start.", "eV": {"r²SCAN+rVV10": 2.38, "HSE06-D3(BJ)": 2.51, "rev-vdW-DF2": 2.18, "RPBE": 2.09, "ωB97M-V": 2.35}, "agreement": "The slab's 4 methods with dispersion span 0.33 eV, or 14% of r²SCAN+rVV10's value.", "zero_point_term_to_add_eV": {"r²SCAN+rVV10": -0.06}}, {"quantity": "saddle's energy from the gas", "definition": "The energy of the saddle less that of the reactants apart. It's negative where the saddle lies below the gas's level.", "eV": {"r²SCAN+rVV10": 1.8, "HSE06-D3(BJ)": 2.02, "rev-vdW-DF2": 1.71, "RPBE": 1.99, "ωB97M-V": 1.85}, "agreement": "The slab's 4 methods with dispersion agree on the sign, and span 0.31 eV, or 17% of r²SCAN+rVV10's value. RPBE, without dispersion, has the same sign as r²SCAN+rVV10.", "zero_point_term_to_add_eV": {"r²SCAN+rVV10": 0.08}}, {"quantity": "reverse barrier", "definition": "The energy of the saddle less that of the path's end.", "eV": {"r²SCAN+rVV10": 1.9, "HSE06-D3(BJ)": 1.83, "rev-vdW-DF2": 1.75, "RPBE": 1.72, "ωB97M-V": 1.87}, "agreement": "The slab's 4 methods with dispersion span 0.15 eV, or 8% of r²SCAN+rVV10's value.", "zero_point_term_to_add_eV": {"r²SCAN+rVV10": -0.11}}, {"quantity": "adsorption energy", "definition": "The energy of the path's start less that of the reactants apart. It's negative where the gas binds, before it reacts. Only places near the reacting sites were searched.", "eV": {"HSE06-D3(BJ)": -0.49, "rev-vdW-DF2": -0.47, "RPBE": -0.09, "ωB97M-V": -0.5}, "zero_point_term_to_add_eV": {"r²SCAN+rVV10": 0.14}}, {"quantity": "reaction energy", "definition": "The energy of the products apart less that of the reactants apart. It's negative where the step releases energy. The surface after was relaxed from this path's end, and may not be in its lowest form.", "eV": {"r²SCAN+rVV10": 0.27, "HSE06-D3(BJ)": 0.43, "rev-vdW-DF2": 0.21, "RPBE": 0.26, "ωB97M-V": 0.3}, "agreement": "The slab's 4 methods with dispersion agree on the sign, and span 0.22 eV, or 81% of r²SCAN+rVV10's value. RPBE, without dispersion, has the same sign as r²SCAN+rVV10.", "zero_point_term_to_add_eV": {"r²SCAN+rVV10": 0.11}}, {"quantity": "reaction energy before anything leaves", "definition": "The energy of the path's end less that of the reactants apart.", "eV": {"r²SCAN+rVV10": -0.1, "HSE06-D3(BJ)": 0.19, "rev-vdW-DF2": -0.04, "RPBE": 0.28, "ωB97M-V": -0.02}, "agreement": "The slab's 4 methods with dispersion disagree on the sign, and span 0.29 eV. RPBE, without dispersion, has the opposite sign to r²SCAN+rVV10.", "zero_point_term_to_add_eV": {"r²SCAN+rVV10": 0.19}}, {"quantity": "desorption energy of what leaves", "definition": "The energy of the products apart less that of the path's end. It includes the surface's relaxation afterwards, and no barrier to it was searched for.", "eV": {"r²SCAN+rVV10": 0.37, "HSE06-D3(BJ)": 0.24, "rev-vdW-DF2": 0.25, "RPBE": -0.01, "ωB97M-V": 0.32}, "agreement": "The slab's 4 methods with dispersion agree on the sign, and span 0.13 eV, or 35% of r²SCAN+rVV10's value.", "zero_point_term_to_add_eV": {"r²SCAN+rVV10": -0.08}}], "rate_constants": {"about": "log₁₀ of rates in s⁻¹ over one saddle at one site, by harmonic transition-state theory. Each takes its method's energies, and r²SCAN+rVV10's quantum vibrations of the atoms that the zero-point terms cover, with those under 50 cm⁻¹ raised to that. The spread is that of the methods with dispersion. It isn't the whole error, since tunnelling, other paths, anharmonic motion and the other atoms' entropy are left out. None is given where a barrier is too low for the theory, or from a molecule that the method binds by under 3kT. They haven't been checked against measurements, and aren't rates of growth or etching.", "tables": [{"of": "From the path's start over the saddle. The molecule can desorb instead, so this doesn't rank gases by how readily they react.", "rates": [{"celsius": 25, "log10_per_second": {"r²SCAN+rVV10": -26.3, "HSE06-D3(BJ)": -28.5, "rev-vdW-DF2": -23.0, "RPBE": null, "ωB97M-V": -25.9}, "spread_in_decades": 5.5}, {"celsius": 250, "log10_per_second": {"r²SCAN+rVV10": -9.3, "HSE06-D3(BJ)": -10.6, "rev-vdW-DF2": -7.4, "RPBE": null, "ωB97M-V": -9.1}, "spread_in_decades": 3.2}, {"celsius": 600, "log10_per_second": {"r²SCAN+rVV10": -0.3, "HSE06-D3(BJ)": -1.1, "rev-vdW-DF2": 0.8, "RPBE": null, "ωB97M-V": -0.2}, "spread_in_decades": 1.9}]}, {"of": "Backwards from the path's end over the saddle. The molecule can desorb instead, so this doesn't rank gases by how readily they react.", "rates": [{"celsius": 25, "log10_per_second": {"r²SCAN+rVV10": -16.8, "HSE06-D3(BJ)": -15.6, "rev-vdW-DF2": -14.3, "RPBE": null, "ωB97M-V": -16.3}, "spread_in_decades": 2.5}, {"celsius": 250, "log10_per_second": {"r²SCAN+rVV10": -3.5, "HSE06-D3(BJ)": -2.8, "rev-vdW-DF2": -2.1, "RPBE": null, "ωB97M-V": -3.3}, "spread_in_decades": 1.4}, {"celsius": 600, "log10_per_second": {"r²SCAN+rVV10": 3.6, "HSE06-D3(BJ)": null, "rev-vdW-DF2": null, "RPBE": null, "ωB97M-V": 3.7}}]}]}, "notes": ["A separate search over sites and conformers found no product of this equation alone that lies more than 0.05 eV below this path's."], "states": {"about": "All of these are r²SCAN+rVV10's, unless a key names another method. An atom's number is its place in the cell, and a bonded neighbour is any atom within about 1.3 times the sum of the covalent radii, which at a saddle can be a mere contact. Energies count from the surface before the step, with any arriving gas far away. An imaginary wavenumber is from DFT's curvature along a direction that the optimiser's model gave, so its size is a lower limit. Stiff vibrations are the harmonic ones above 1300 cm⁻¹, of the atoms around the reacting bonds alone. A slab's gap and edges are those of the whole thin slab at its k-points, surface states and underside included, so they aren't the material's own. Where a molecule has no bound empty level, its LUMO is a state of its box. The dipole is the whole cell's, and is positive where its positive end is on top.", "in_order": [{"state": "the surface before the step", "is": "a minimum", "lengths_Å": {"Al99–O89": 1.92}, "bonded_neighbours_Å": {"O89": "Al68 1.84, Al98 1.88, Al99 1.92, Al60 2.00", "Al99": "F106 1.76, F123 1.76, F110 1.76, O86 1.92, O89 1.92, O81 1.92"}, "bader_charges_e": {"O89": -1.73, "Al99": 2.62}, "gap_eV": {"r²SCAN+rVV10": 7.71, "HSE06-D3(BJ)": 8.7}, "band_edges_from_the_vacuum_eV": {"r²SCAN+rVV10": {"highest_filled": -9.32, "lowest_empty": -1.61}, "HSE06-D3(BJ)": {"highest_filled": -10.19, "lowest_empty": -1.5}}, "dipole_e_Å": -0.04}, {"state": "the first arriving gas", "is": "a molecule of HF", "lengths_Å": {"F127–H128": 0.92}, "stiff_vibrations_per_cm": [4095], "bonded_neighbours_Å": {"F127": "H128 0.92", "H128": "F127 0.92"}, "bader_charges_e": {"F127": -0.72, "H128": 0.72}, "homo_lumo_gap_eV": {"r²SCAN+rVV10": 9.73, "HSE06-D3(BJ)": 10.74}}, {"state": "the second arriving gas", "is": "a molecule of HF", "lengths_Å": {"F129–H130": 0.92}, "stiff_vibrations_per_cm": [4095], "bonded_neighbours_Å": {"F129": "H130 0.92", "H130": "F129 0.92"}, "bader_charges_e": {"F129": -0.72, "H130": 0.72}, "homo_lumo_gap_eV": {"r²SCAN+rVV10": 9.73, "HSE06-D3(BJ)": 10.74}}, {"state": "the path's start", "is": "a minimum", "lengths_Å": {"Al99–F127": 3.13, "F129–H128": 1.7, "O89–H130": 3.84, "F127–H128": 0.94, "F129–H130": 0.93, "Al99–O89": 1.95}, "stiff_vibrations_per_cm": [3765, 3862], "bonded_neighbours_Å": {"O89": "Al68 1.84, Al98 1.87, Al99 1.95, Al60 2.00", "Al99": "F110 1.75, F106 1.76, F123 1.76, O81 1.93, O86 1.93, O89 1.95", "F127": "H128 0.94", "H128": "F127 0.94", "F129": "H130 0.93", "H130": "F129 0.93"}, "bader_charges_e": {"O89": -1.72, "Al99": 2.62, "F127": -0.76, "H128": 0.74, "F129": -0.74, "H130": 0.75, "sum over the atoms from the gas": -0.01}, "gap_eV": {"r²SCAN+rVV10": 7.7, "HSE06-D3(BJ)": 8.7}, "dipole_e_Å": -0.32}, {"state": "the saddle", "is": "a saddle", "energy_eV": 1.8, "lengths_Å": {"Al99–F127": 1.65, "F129–H128": 0.93, "O89–H130": 1.71, "F127–H128": 1.76, "F129–H130": 3.26, "Al99–O89": 3.22}, "angles_deg": {"H128–F127–Al99": 106, "O89–Al99–F127": 152, "F127–H128–F129": 141, "H130–F129–H128": 111, "F129–H130–O89": 141, "Al99–O89–H130": 62}, "imaginary_wavenumber_per_cm": 395, "stiff_vibrations_per_cm": [2677, 3832], "bonded_neighbours_Å": {"O89": "Al98 1.78, Al68 1.80, Al60 2.03", "Al99": "F127 1.65, F110 1.69, F123 1.71, F106 1.71", "F127": "Al99 1.65", "H128": "F129 0.93", "F129": "H128 0.93", "H130": "F126 1.00"}, "bader_charges_e": {"O89": -1.67, "Al99": 2.63, "F127": -0.86, "H128": 0.74, "F129": -0.76, "H130": 0.74}, "gap_eV": {"r²SCAN+rVV10": 6.72, "HSE06-D3(BJ)": 7.79}, "dipole_e_Å": 0.17, "other_bonds_since_the_reactants": "F126–H130 formed, and O81–Al99, O86–Al99 and Al98–F126 parted"}, {"state": "the path's end", "is": "a minimum", "energy_eV": -0.1, "lengths_Å": {"Al99–F127": 1.66, "F129–H128": 0.94, "O89–H130": 0.97, "F127–H128": 1.92, "F129–H130": 3.49, "Al99–O89": 3.37}, "stiff_vibrations_per_cm": [3590, 3810], "bonded_neighbours_Å": {"O89": "H130 0.97, Al68 1.88, Al98 1.90, Al60 2.08", "Al99": "F127 1.66, F110 1.73, F123 1.73, F106 1.74, F129 2.15", "F127": "Al99 1.66", "H128": "F129 0.94", "F129": "H128 0.94, Al99 2.15", "H130": "O89 0.97"}, "bader_charges_e": {"O89": -1.52, "Al99": 2.64, "F127": -0.86, "H128": 0.76, "F129": -0.76, "H130": 0.62}, "gap_eV": {"r²SCAN+rVV10": 6.68, "HSE06-D3(BJ)": 7.64}, "dipole_e_Å": 0.55, "other_bonds_since_the_reactants": "Al99–F129 formed, and O81–Al99 and O86–Al99 parted"}, {"state": "the surface after the step", "is": "a minimum", "lengths_Å": {"Al99–F127": 1.62, "O89–H130": 0.97, "Al99–O89": 3.32}, "stiff_vibrations_per_cm": [3573], "bonded_neighbours_Å": {"O89": "H130 0.97, Al68 1.88, Al98 1.90, Al60 2.07", "Al99": "F127 1.62, F110 1.70, F123 1.72, F106 1.73", "F127": "Al99 1.62", "H130": "O89 0.97"}, "bader_charges_e": {"O89": -1.52, "Al99": 2.63, "F127": -0.86, "H130": 0.62}, "gap_eV": {"r²SCAN+rVV10": 6.87, "HSE06-D3(BJ)": 7.92}, "band_edges_from_the_vacuum_eV": {"r²SCAN+rVV10": {"highest_filled": -8.62, "lowest_empty": -1.75}, "HSE06-D3(BJ)": {"highest_filled": -9.55, "lowest_empty": -1.63}}, "dipole_e_Å": 0.05, "other_bonds_since_the_reactants": "O81–Al99 and O86–Al99 parted"}, {"state": "the leaving gas", "is": "a molecule of HF", "lengths_Å": {"F129–H128": 0.92}, "stiff_vibrations_per_cm": [4093], "bonded_neighbours_Å": {"H128": "F129 0.92", "F129": "H128 0.92"}, "bader_charges_e": {"H128": 0.72, "F129": -0.72}, "homo_lumo_gap_eV": {"r²SCAN+rVV10": 9.73, "HSE06-D3(BJ)": 10.74}}]}, "structures": {"about": "Positions in Å of the reacting groups and the atoms that hold them, with the vacuum along +z. The minima and saddles are r²SCAN+rVV10's. The slab is periodic in its plane, so two bonded atoms may be printed a cell apart.", "the path's start": "Al60 3.59 3.11 8.89; Al68 4.49 5.70 9.42; O81 3.87 1.67 10.25; O86 2.21 3.59 10.24; O89 4.71 4.08 10.24; Al98 6.29 3.62 11.14; Al99 3.58 3.10 11.50; F106 3.13 4.61 12.29; F110 2.54 1.95 12.29; F123 5.12 2.81 12.31; F126 6.15 5.09 12.33; F127 3.47 3.11 14.63; H128 3.90 3.93 14.78; F129 4.81 5.36 14.66; H130 5.24 5.33 13.83", "the saddle": "Al60 3.57 3.11 9.12; Al68 4.49 5.73 9.37; O81 3.90 1.62 10.20; O86 2.15 3.63 10.19; O89 4.78 4.22 10.31; Al98 6.25 3.50 11.00; Al99 3.58 3.04 13.07; F106 3.16 4.59 12.47; F110 2.49 1.95 12.40; F123 5.14 2.78 12.41; F126 5.84 5.21 12.34; F127 3.56 2.95 14.71; H128 4.76 4.09 15.28; F129 5.38 4.72 14.96; H130 5.04 5.12 11.74", "the path's end": "Al60 3.54 3.06 9.02; Al68 4.51 5.77 9.36; O81 3.89 1.63 10.16; O86 2.16 3.64 10.16; O89 4.77 4.16 10.29; Al98 6.33 3.59 11.19; Al99 3.62 3.06 13.26; F106 3.16 4.52 12.41; F110 2.57 2.00 12.39; F123 5.12 2.77 12.45; F126 6.17 5.05 12.32; F127 3.28 2.61 14.82; H128 4.44 4.08 15.27; F129 4.72 4.47 14.46; H130 4.13 4.21 11.03"}, "notes_on_the_results": {"doubts": ["On this path Al99 moves by 1.8 Å and parts from O86, O89 and O81, so the values include pulling it from its site. The molecule may split more easily in another way."]}, "run_times": ["search for the step's paths with the learned potential PET-MAD and D3(BJ), 2 runs (130 atoms): 1,080 to 1,379 s each on 16 vCPUs (AMD EPYC).", "starts for a second search with the learned potential PET-MAD and D3(BJ) (130 atoms): 226 s on 8 vCPUs (AMD EPYC).", "searches for saddles and their ends with a learned potential, and not DFT (130 atoms): 51 s on one shared H100.", "single points on a second search's paths with the learned potential PET-MAD and D3(BJ) (130 atoms): 63 s on 4 vCPUs (Intel Xeon).", "r²SCAN+rVV10 relaxation, with the learned potential PET-MAD choosing the steps, 10 runs (126 to 130 atoms): 36 to 129 s each on 16 vCPUs (AMD EPYC, AMD EPYC 9755, Intel Xeon).", "r²SCAN+rVV10 single point, with a search for lower electronic states, 16 runs (126 to 130 atoms): 42 to 105 s each on 16 vCPUs (AMD EPYC, AMD EPYC 9755, Intel Xeon, Intel Xeon 6975P-C, Intel Xeon Platinum 8488C).", "r²SCAN+rVV10 relaxation of a molecule in the DFT code, with the learned potential PET-MAD choosing the steps, 3 runs (2 atoms): 11 to 24 s each on 8 vCPUs (AMD EPYC, AMD EPYC 9755).", "r²SCAN+rVV10 single point of a molecule in the DFT code, with a search for lower electronic states, 3 runs (2 atoms): 16 to 31 s each on 8 vCPUs (AMD EPYC, AMD EPYC 9755).", "r²SCAN+rVV10 search for saddles and their ends in the DFT code, with the learned potential PET-MAD choosing the steps (130 atoms): 419 s on 16 vCPUs (AMD EPYC).", "search for the lowest product with the learned potential PET-MAD and D3(BJ), 2 runs (128 to 130 atoms): 182 to 553 s each on 16 vCPUs (AMD EPYC).", "first guesses at the step's saddles with the learned potential PET-MAD and D3(BJ) (128 atoms): 514 s on 16 vCPUs (AMD EPYC).", "relaxations with a learned potential, and not DFT (128 atoms): 60 s on one shared H100.", "checks of the proposed structures with the learned potential PET-MAD and D3(BJ) (128 atoms): 13 s on 8 vCPUs (Intel Xeon).", "rev-vdW-DF2 single point of a molecule in the DFT code, with a search for lower electronic states, 3 runs (2 atoms): 9 to 20 s each on 8 vCPUs (AMD EPYC, AMD EPYC 9755, Intel Xeon).", "RPBE single point of a molecule in the DFT code, with a search for lower electronic states, 3 runs (2 atoms): 6 s each on 8 vCPUs (AMD EPYC, AMD EPYC 9755).", "HSE06-D3(BJ) single point of a molecule in the DFT code, with a search for lower electronic states, 3 runs (2 atoms): 10 to 16 s each on 8 vCPUs (AMD EPYC, AMD EPYC 9755).", "ωB97M-V single point of a molecule in the DFT code, with a search for lower electronic states, 3 runs (2 atoms): 28 to 53 s each on 8 vCPUs (AMD EPYC, AMD EPYC 9755).", "rev-vdW-DF2 single point, with a search for lower electronic states (126 atoms): 29 s on 16 vCPUs (AMD EPYC).", "RPBE single point, with a search for lower electronic states (126 atoms): 35 s on 16 vCPUs (AMD EPYC).", "HSE06-D3(BJ) single point, with a search for lower electronic states (126 atoms): 12 s on one H200.", "ωB97M-V single point, with a search for lower electronic states (126 atoms): 18 s on one H200.", "rev-vdW-DF2 single points on 4 structures in the DFT code, with a search for lower electronic states, 2 runs (130 atoms): 196 to 251 s each on 16 vCPUs (AMD EPYC 9755, Intel Xeon).", "RPBE single points on 4 structures in the DFT code, with a search for lower electronic states, 2 runs (130 atoms): 131 to 140 s each on 16 vCPUs (AMD EPYC 9755, Intel Xeon).", "HSE06-D3(BJ) single points on 4 structures in the DFT code, with a search for lower electronic states (130 atoms): 46 s on one H200.", "ωB97M-V single points on 4 structures in the DFT code, with a search for lower electronic states (130 atoms): 91 s on one H200.", "r²SCAN+rVV10 force constants by finite differences in the DFT code, 10 runs (126 to 130 atoms): 396 to 1,503 s each on 16 vCPUs (AMD EPYC, AMD EPYC 9755, Intel Xeon).", "r²SCAN+rVV10 force constants by finite differences in the DFT code, 3 runs (2 atoms): 23 to 40 s each on 8 vCPUs (AMD EPYC, AMD EPYC 9755).", "r²SCAN+rVV10 search for a saddle and its ends in the DFT code, with the learned potential PET-MAD choosing the steps, 2 runs (130 atoms): 170 to 777 s each on 16 vCPUs (AMD EPYC 9755).", "HSE06-D3(BJ) single points on 4 structures in the DFT code, with a search for lower electronic states (130 atoms): 52 s on one H100.", "ωB97M-V single points on 4 structures in the DFT code, with a search for lower electronic states (130 atoms): 104 s on one H100."]}